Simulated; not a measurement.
{"formula": "Li4Y3SbSe8", "space_group": "R-3m", "property": "band gap", "method": {"name": "HSE06, without phonons or spin–orbit coupling, but for the values that name the coupling", "program": "dft", "known_error": "In our tests on 150 semiconductors to which it gave 1 to 4 eV, HSE06 missed the measured gap by 0.3 eV on average, and was up to about 1 eV too narrow in ionic ones."}, "notes": ["Whether the gap is direct is left open, since the calculated cell is nearly 4 copies of a smaller one, whose bands it folds together.", "The change that spin–orbit coupling makes to the gap is from HSE06 made self-consistent with it."], "structure": {"cell": {"a": 8.134, "c": 19.474}, "sites": [["Li", "3a", 0, 0, 0], ["Li", "9e", 0.5, 0, 0], ["Y", "9d", 0.5, 0, 0.5], ["Sb", "3b", 0, 0, 0.5], ["Se", "6c", 0, 0, 0.2504], ["Se", "18h", 0.1666, 0.8334, 0.5842]], "relaxed_in": "r²SCAN", "starting_structure": "a calculated one from the Alexandria database"}, "values": {"band_gap_eV": 2.13, "gap_type": null, "least_direct_gap_eV": null, "band_gap_with_spin_orbit_eV": 2.09}, "ground_state": {"method": "r²SCAN", "program": "dft", "energy_above_hull_meV_per_atom": 7, "band_gap_eV": 1.84, "band_gap_with_spin_orbit_eV": 1.83, "magnetic_order": "none"}, "run_times": {"this_property": ["HSE06 single point with band energies (16 atoms, 3×3×3 k-mesh, bands at 5 k-points): 38 s on 16 vCPUs (Intel Xeon).", "HSE06 single point (16 atoms, 2×2×2 k-mesh): 7 s on 16 vCPUs (Intel Xeon).", "HSE06+SOC single point (16 atoms, 2×2×2 k-mesh): 69 s on 16 vCPUs (Intel Xeon).", "Together these used 30 vCPU-minutes."]}}